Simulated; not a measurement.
{"formula": "K4Zn2SnGe", "space_group": "Amm2", "property": "electric field gradients and quadrupole couplings", "method": {"name": "r²SCAN", "program": "dft", "known_error": "In our tests on 74 crystals, 83 quadrupole couplings of various elements lay typically 10% from the measured ones, and within 25% four times in five, though small ones can be far off."}, "notes": ["The gradients are for atoms at rest. Vzz is the tensor's principal value of largest size. A coupling is the size of eQVzz/h, for the isotope's tabulated quadrupole moment Q (Stone, IAEA, INDC(NDS)-0833, 2021). A site's number counts its element's sites in the structure's order.", "Spin–orbit coupling is left out, which can move the gradients at and beside Sn. In our tests it moved some heavy elements' by next to nothing, and Bi's in Bi₂Se₃ by over half."], "caution": "The crystal's structure or ground state is in some doubt; see the notes after the results.", "values": {"sites": {"K1": {"Vzz_1e21_V_per_m2": -0.78, "asymmetry": 0.49, "isotope": "39K", "quadrupole_coupling_size_MHz": 1.14, "highest_NQR_line_MHz": 0.592}, "K2": {"Vzz_1e21_V_per_m2": -1.17, "asymmetry": 0.31, "isotope": "39K", "quadrupole_coupling_size_MHz": 1.7, "highest_NQR_line_MHz": 0.864}, "Zn": {"Vzz_1e21_V_per_m2": -13.3, "asymmetry": 0.26, "Vzz_axis": "along its bonds to Ge and Sn", "isotope": "67Zn", "quadrupole_coupling_size_MHz": 39.3, "highest_NQR_line_MHz": 11.6}, "Sn": {"Vzz_1e21_V_per_m2": -2.11, "asymmetry": 0.31}, "Ge": {"Vzz_1e21_V_per_m2": -2.12, "asymmetry": 0.21, "isotope": "73Ge", "quadrupole_coupling_size_MHz": 10.0, "highest_NQR_line_MHz": 1.67}}}, "structure": {"cell": {"a": 6.26, "b": 10.671, "c": 7.973}, "sites": [["K", "4d", 0, 0.1641, 0], ["K", "4e", 0.5, 0.173, 0.2935], ["Zn", "4c", 0.2693, 0, 0.6645], ["Sn", "2a", 0, 0, 0.418], ["Ge", "2b", 0.5, 0, 0.9038]], "relaxed_in": "r²SCAN", "starting_structure": "a calculated one from the Open Quantum Materials Database"}, "ground_state": {"method": "r²SCAN", "program": "dft", "energy_above_hull_meV_per_atom": 0, "magnetic_order": "none"}, "notes_on_the_results": {"notes": ["The remaining notes are on the crystal's structure and ground state.", "In r²SCAN, a gap as narrow as this crystal's is often half the real one, or less."]}, "run_times": {"this_property": ["r²SCAN single point with electric field gradients (8 atoms, 144 k-points): 20 s on 4 vCPUs (Intel Xeon)."]}}